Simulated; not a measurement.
{"subject": "A step of wet etching: the Si–Si bond of SiH(SiH₃)(OH)–SiH₃, attacked in water by H₂O₂, as an oxidant, with 3 further water molecules", "context": "The cluster is a free molecule that stands for one site of silicon, with no lattice to hold it. The etchant is met in peroxide baths. Clusters and etchants are crossed systematically, so this needn't be a workable etch, and one step's rate isn't a film's etch rate.", "cluster_smiles": "O[SiH:1]([SiH3])[SiH3:2]", "etchant_smiles": "[OH:3][OH:4]", "numbered_atoms": "1 is the centre, 2 leaves it, and 3 or an atom like it attacks, and parts from 4. Protons on N, O, S and halogens are free to move, so the names are of the starting forms.", "total_charge": 0, "method": {"search": "A learned potential (OrbMol-v2), with a correction for the solvent that we fitted to DFT, searched at random for the complexes, intermediates and saddles, with protons passing directly or by way of the other molecules. It kept only paths on which the named etchant breaks the named bond, though a water may bind the centre too, and which leave the cluster's other bonds whole. So an attack by another of the molecules, on another bond or on a capping group may be faster. Most of that search ran on a quicker network that we taught to copy the potential, which then refined the lowest. All structures are closed shells, so no path by way of radicals, or of the solid's own electrons and holes, was searched.", "structures_and_vibrations": "B3LYP-D4 in PySCF, in a C-PCM continuum of water with SMD's radii (but at least 2 Å for metals), then converged the lowest candidates, followed each saddle downhill to both its ends by relaxations in short steps, and gave the vibrations, by differences of its forces. Its basis is def2-SVP on H to F, and def2-TZVP on heavier atoms without the main groups' f functions, with diffuse functions on N, chalcogens and halogens. Every structure, vibration and energy here is from DFT or beyond. ", "energies": "Final energies are single points by PySCF, in the def2-TZVPD basis with density fitting, in SMD's continuum of water at 25 °C, with SMD18's radii for Br and I and at least 2 Å for each metal. Elements past Kr have def2's scalar-relativistic core potentials, and there is no other relativity, no spin–orbit coupling and no counterpoise correction. The second continuum is C-PCM, with 1.2 times the van der Waals radii (1.32 Å for H, and at least 2.4 Å for metals) and no surface tensions. The values in a vacuum are on the same structures. There most ions with two or more negative charges don't bind their last electrons, which only the basis holds in. CCSD(T) is a composite estimate of its basis limit in a vacuum, with ωB97M-V's solvation energy added: Hartree–Fock in quadruple zeta, MP2's correlation extrapolated from triple and quadruple zeta (both by PySCF), and Psi4's DLPNO-CCSD(T) less its local MP2 in triple zeta, with its normal cut-offs, but for a tight one on pairs and looser ones on triples. The bases are jun-cc-pV(n+d)Z for H, B to F and Al to Cl, cc-pwCVnZ for the d block, and aug-cc-pwCVnZ less its highest diffuse shell for the heavier p block, with core potentials from Cu on. The d block's outer cores and the heavier p block's d shells are correlated, and other cores are frozen. On 14 small reactions of ours, the local approximation was 0.014 eV (0.6% of their mean size) from canonical CCSD(T) on average, and at most 0.04 eV (3%), and bound every complex a little too weakly.", "charges_and_bond_orders": "Charges, Wiberg's bond orders (both in intrinsic atomic orbitals) and frontier levels are ωB97M-V's in SMD. Atoms are numbered by their lines in that point's own structure, and angles are in degrees.", "free_energies": "A free energy adds to each method's energy the zero-point and thermal terms of a rigid rotor and harmonic oscillator, with Grimme's free-rotor entropy for soft modes, at 1 mol/L. Each state is the lowest arrangement that was found for it, with no symmetry number or entropy of conformers, so values are for one bond. Changes of conformer and of hydrogen bonds, the moves of protons away from an intermediate's centre or within the reactants' and products' complexes, and a metal's uptake of water are all taken to be fast.", "barriers_and_rates": "The barrier is the largest rise in free energy along the path, from the separate reactants, their complex, or any intermediate that is reached before that rise's top. B3LYP-D4, with estimated thermal terms, judges which minima off the path are so reached. But where such a minimum seemed deep enough to raise the barrier, and its way in lay within about 30 kJ/mol of that top, ωB97M-V at 25 °C settles it for all methods. Every method's barrier is along the path that is lowest by ωB97M-V, which needn't be its own lowest. Rates are Eyring's, with no tunnelling or recrossing. The continuum is that of pure water at 25 °C at every temperature, which is a rough stand-in for a hot or concentrated bath, and its own entropy is counted in the energy. Bringing molecules together costs a gas's entropy here, so a barrier from the separate reactants probably grows too fast with temperature, by roughly 15 kJ/mol in 100 K, and these rates give no reliable activation energy."}, "known_errors": "These calculations missed their check against measurements, in every method. On 31 measured rates of molecules in water, ωB97M-V's barriers are 13 kJ/mol (17%) off on average, which is over a hundredfold in rate. It orders 49 of 53 clearly different pairs of molecules' rates rightly, but its differences are about as far off as the measured ones are large. Against 19 etch rates of Si, Ge and their compounds, each taken as one site's barrier, it's 27 kJ/mol (30%) off, and orders only 16 of 21 clear pairs rightly, so it doesn't predict selectivities. Its 22 activation energies are 30 kJ/mol (51%) too low on average. No molecule tested an oxidation, fluoride's attack on Si, or any bond of Si or Ge but Si–O, and nothing tested HfO₂, ZrO₂, a low-k film or any III–V compound but AlN. For Si–Si and Si–H bonds, ωB97M-V's barriers are 4 kJ/mol (5%) off on average against five etch rates of silicon, in baths with no oxidant. In our oxidations by peroxides, ωB97M-V is on average 14 kJ/mol (about 12% of the barrier) above CCSD(T) at 100 highest saddles whose O–O is over 1.7 Å, by up to 49, but on average level with it at 292 shorter ones. So a barrier with a long O–O is probably too high, and its choice between two mechanisms with unlike O–O lengths is unreliable. The products' complex is the lowest oxidised form that was found, which may lie further steps beyond the last saddle. In our own tests, three new searches in place of the one, with an earlier and less thorough way of following them up, moved 102 barriers by 4 kJ/mol (6%) on average, 13 of them by over 10, and by at most 26. Converging and vibrating the structures again in a triple-zeta basis on every atom moved 21 smaller cases' barriers by 1.2 kJ/mol (1.4%) on average, and by at most 4. The forces leave out the grid's response. Adding it, on a finer grid, moved 34 structures' free energies by 0.3 kJ/mol on average (0.4% of a typical barrier), and by at most 3.", "separate_reactants": {"about": "The zero of every level is the cluster alone at 1 mol/L, and the etchant together with its waters at 1 mol/L, each in the continuum.", "cluster": {"centre": "Si2", "centre's_charge": 0.7, "centre's_neighbours": [{"atoms": "Si2–Si4", "group": "SiH₃, which leaves", "length_ang": 2.355, "bond_order": 0.96, "charge": 0.35}, {"atoms": "Si2–O1", "group": "OH", "length_ang": 1.676, "bond_order": 0.74, "charge": -0.91, "hydrogen_bonds_accepted": 0, "angle_from_the_leaving_atom": 112}, {"atoms": "Si2–Si3", "group": "SiH₃", "length_ang": 2.355, "bond_order": 0.96, "charge": 0.35, "angle_from_the_leaving_atom": 110}, {"atoms": "Si2–H6", "group": "H", "length_ang": 1.486, "bond_order": 0.93, "charge": -0.14, "angle_from_the_leaving_atom": 109}], "highest_filled_eV": -9.28, "lowest_empty_eV": 0.769}, "etchant_with_its_waters": {"molecules": "H₂O₂ + 3 H₂O", "highest_filled_eV": -10.452}}, "mechanism": "oxidation in one step", "lowest_path_found": [{"point": "the reactants' complex", "molecules": "Si₃H₈O + H₂O₂ + 3 H₂O", "free_energy_at_25_C_kJ_per_mol": {"ωB97M-V": 23.3, "PBE0-D3(BJ)": 19.7, "r²SCAN-D4": 17.6, "LC-ωPBE-D3(BJ)": 24.0, "CCSD(T)": 27.9, "ωB97M-V in C-PCM": 25.3}, "energy_without_thermal_terms_by_ωB97M-V_kJ_per_mol": -35.7, "centre": "Si2", "centre's_charge": 0.68, "centre's_neighbours": [{"atoms": "Si2–Si4", "group": "SiH₃, which leaves", "length_ang": 2.354, "bond_order": 0.97, "charge": 0.35}, {"atoms": "Si2–O1", "group": "OH", "length_ang": 1.675, "bond_order": 0.74, "charge": -0.89, "hydrogen_bonds_accepted": 1, "angle_from_the_leaving_atom": 111}, {"atoms": "Si2–Si3", "group": "SiH₃", "length_ang": 2.353, "bond_order": 0.97, "charge": 0.35, "angle_from_the_leaving_atom": 110}, {"atoms": "Si2–H11", "group": "H", "length_ang": 1.49, "bond_order": 0.91, "charge": -0.15, "angle_from_the_leaving_atom": 109}]}, {"point": "saddle 1", "what": "Between the two ends of its descents, Si2–O6 forms, Si4–O6 forms, Si2–Si4 breaks, O5–O6 breaks, H10 moves from O1 to O5 and H19 moves from O6 to O9.", "unstable_mode_per_cm": "406i", "that_mode_mostly_changes": ["O5–O6", "Si4–O6"], "free_energy_at_25_C_kJ_per_mol": {"ωB97M-V": 107.2, "PBE0-D3(BJ)": 95.0, "r²SCAN-D4": 63.5, "LC-ωPBE-D3(BJ)": 126.9, "CCSD(T)": 106.5, "ωB97M-V in C-PCM": 111.1}, "energy_without_thermal_terms_by_ωB97M-V_kJ_per_mol": 53.4, "centre": "Si2", "centre's_charge": 0.86, "centre's_neighbours": [{"atoms": "Si2–Si4", "group": "SiH₃, which leaves", "length_ang": 2.477, "bond_order": 0.7, "charge": 0.28}, {"atoms": "Si2–O1", "group": "OH", "length_ang": 1.734, "bond_order": 0.61, "charge": -0.9, "hydrogen_bonds_accepted": 1, "angle_from_the_leaving_atom": 152}, {"atoms": "Si2–Si3", "group": "SiH₃", "length_ang": 2.349, "bond_order": 0.94, "charge": 0.32, "angle_from_the_leaving_atom": 98}, {"atoms": "Si2–O6", "group": "O(O)", "length_ang": 1.783, "bond_order": 0.54, "charge": -0.55, "hydrogen_bonds_accepted": 1, "angle_from_the_leaving_atom": 72}, {"atoms": "Si2–H11", "group": "H", "length_ang": 1.514, "bond_order": 0.81, "charge": -0.23, "angle_from_the_leaving_atom": 89}], "other_changing_bonds": [{"atoms": "Si4–O6", "length_ang": 2.559, "bond_order": 0.14}, {"atoms": "O5–O6", "length_ang": 1.609, "bond_order": 0.82}]}, {"point": "the products' complex", "molecules": "Si₃H₈O₂ + 4 H₂O", "free_energy_at_25_C_kJ_per_mol": {"ωB97M-V": -511.6, "PBE0-D3(BJ)": -489.6, "r²SCAN-D4": -503.6, "LC-ωPBE-D3(BJ)": -501.6, "CCSD(T)": -515.0, "ωB97M-V in C-PCM": -514.1}, "energy_without_thermal_terms_by_ωB97M-V_kJ_per_mol": -571.4, "centre": "Si2", "centre's_charge": 1.23, "centre's_neighbours": [{"atoms": "Si2–Si4", "group": "SiH₃(O), which leaves", "length_ang": 3.193, "bond_order": 0, "charge": 1.03}, {"atoms": "Si2–O1", "group": "OH", "length_ang": 1.651, "bond_order": 0.77, "charge": -0.9, "hydrogen_bonds_accepted": 1}, {"atoms": "Si2–Si3", "group": "SiH₃", "length_ang": 2.354, "bond_order": 0.93, "charge": 0.31}, {"atoms": "Si2–O6", "group": "O(Si)", "length_ang": 1.644, "bond_order": 0.72, "charge": -1.01, "hydrogen_bonds_accepted": 0}, {"atoms": "Si2–H11", "group": "H", "length_ang": 1.481, "bond_order": 0.88, "charge": -0.18}]}], "barrier": {"at_25_C_kJ_per_mol": {"ωB97M-V": 107.2, "PBE0-D3(BJ)": 95.0, "r²SCAN-D4": 63.5, "LC-ωPBE-D3(BJ)": 126.9, "CCSD(T)": 106.5, "ωB97M-V in C-PCM": 111.1}, "range_over_the_methods_kJ_per_mol": 63.4, "that_range_as_percent_of_ωB97M-V's_barrier": 59, "by_ωB97M-V_it_runs": "from the separate reactants to saddle 1", "its_parts_by_ωB97M-V_kJ_per_mol": {"energy_in_a_vacuum": 38.0, "the_continuum": 15.4, "zero_point_energy": 1.0, "thermal_enthalpy": -1.5, "minus_T_times_entropy": 54.3}, "the_same_rise_by_the_structures'_B3LYP-D4_kJ_per_mol": 100.6}, "rates": [{"celsius": 25, "barrier_by_ωB97M-V_kJ_per_mol": 107.2, "log10_of_the_rate_per_second_with_1_mol_per_L_of_etchant": {"ωB97M-V": -6.0, "PBE0-D3(BJ)": -3.9, "r²SCAN-D4": 1.7, "LC-ωPBE-D3(BJ)": -9.4, "CCSD(T)": -5.9, "ωB97M-V in C-PCM": -6.7}, "log10_of_the_dilute_rate_constant_from_the_separate_reactants_by_ωB97M-V_L_per_mol_s": -6.0}, {"celsius": 80, "barrier_by_ωB97M-V_kJ_per_mol": 118.0, "log10_of_the_rate_per_second_with_1_mol_per_L_of_etchant": {"ωB97M-V": -4.6, "PBE0-D3(BJ)": -2.8, "r²SCAN-D4": 1.9, "LC-ωPBE-D3(BJ)": -7.5, "CCSD(T)": -4.5, "ωB97M-V in C-PCM": -5.2}}], "another_path": {"mechanism": "oxidation in several steps", "points": ["the reactants' complex", {"point": "saddle 2", "what": "Between the two ends of its descents, Si2–O5 forms and H25 moves from O5 to O9.", "unstable_mode_per_cm": "193i", "that_mode_mostly_changes": ["O5–H25", "O9–H25"], "free_energy_at_25_C_kJ_per_mol": {"ωB97M-V": 73.0, "PBE0-D3(BJ)": 69.4, "r²SCAN-D4": 57.6, "LC-ωPBE-D3(BJ)": 75.6, "CCSD(T)": 83.3, "ωB97M-V in C-PCM": 73.2}, "energy_without_thermal_terms_by_ωB97M-V_kJ_per_mol": 20.1, "note": "By ωB97M-V, with the thermal terms, it lies under a neighbouring minimum, and so is no barrier from that side.", "centre": "Si2", "centre's_charge": 0.73, "centre's_neighbours": [{"atoms": "Si2–Si4", "group": "SiH₃, which leaves", "length_ang": 2.35, "bond_order": 0.94, "charge": 0.34}, {"atoms": "Si2–O1", "group": "OH", "length_ang": 1.724, "bond_order": 0.65, "charge": -0.86, "hydrogen_bonds_accepted": 1, "angle_from_the_leaving_atom": 119}, {"atoms": "Si2–Si3", "group": "SiH₃", "length_ang": 2.359, "bond_order": 0.93, "charge": 0.33, "angle_from_the_leaving_atom": 117}, {"atoms": "Si2–O5", "group": "O(O)", "length_ang": 1.987, "bond_order": 0.33, "charge": -0.49, "hydrogen_bonds_accepted": 1, "angle_from_the_leaving_atom": 91}, {"atoms": "Si2–H11", "group": "H", "length_ang": 1.543, "bond_order": 0.78, "charge": -0.26, "angle_from_the_leaving_atom": 95}], "other_changing_bonds": [{"atoms": "O5–H25", "length_ang": 1.325, "bond_order": 0.32}, {"atoms": "O9–H25", "length_ang": 1.117, "bond_order": 0.52}]}, {"point": "intermediate 1", "what": "an adduct", "molecules": "Si₃H₉O₃⁻ + H₃O⁺ + 2 H₂O", "free_energy_at_25_C_kJ_per_mol": {"ωB97M-V": 74.7, "PBE0-D3(BJ)": 70.6, "r²SCAN-D4": 59.3, "LC-ωPBE-D3(BJ)": 78.1, "CCSD(T)": 85.0, "ωB97M-V in C-PCM": 78.4}, "energy_without_thermal_terms_by_ωB97M-V_kJ_per_mol": 16.8, "centre": "Si2", "centre's_charge": 0.75, "centre's_neighbours": [{"atoms": "Si2–Si4", "group": "SiH₃, which leaves", "length_ang": 2.352, "bond_order": 0.94, "charge": 0.33}, {"atoms": "Si2–O1", "group": "OH", "length_ang": 1.729, "bond_order": 0.64, "charge": -0.86, "hydrogen_bonds_accepted": 1, "angle_from_the_leaving_atom": 119}, {"atoms": "Si2–Si3", "group": "SiH₃", "length_ang": 2.36, "bond_order": 0.92, "charge": 0.32, "angle_from_the_leaving_atom": 116}, {"atoms": "Si2–O5", "group": "O(O)", "length_ang": 1.928, "bond_order": 0.37, "charge": -0.51, "hydrogen_bonds_accepted": 1, "angle_from_the_leaving_atom": 93}, {"atoms": "Si2–H11", "group": "H", "length_ang": 1.55, "bond_order": 0.77, "charge": -0.27, "angle_from_the_leaving_atom": 94}]}, {"point": "saddle 3", "what": "Between the two ends of its descents, Si4–O6 forms, Si2–Si4 breaks, O5–O6 breaks and H18 moves from O9 to O5.", "unstable_mode_per_cm": "487i", "that_mode_mostly_changes": ["O5–O6", "Si4–O6"], "free_energy_at_25_C_kJ_per_mol": {"ωB97M-V": 112.0, "PBE0-D3(BJ)": 96.1, "r²SCAN-D4": 61.2, "LC-ωPBE-D3(BJ)": 132.6, "CCSD(T)": 111.4, "ωB97M-V in C-PCM": 110.5}, "energy_without_thermal_terms_by_ωB97M-V_kJ_per_mol": 54.6, "centre": "Si2", "centre's_charge": 0.87, "centre's_neighbours": [{"atoms": "Si2–Si4", "group": "SiH₃, which leaves", "length_ang": 2.43, "bond_order": 0.74, "charge": 0.34}, {"atoms": "Si2–O1", "group": "OH", "length_ang": 1.726, "bond_order": 0.62, "charge": -0.85, "hydrogen_bonds_accepted": 1, "angle_from_the_leaving_atom": 132}, {"atoms": "Si2–Si3", "group": "SiH₃", "length_ang": 2.352, "bond_order": 0.93, "charge": 0.31, "angle_from_the_leaving_atom": 113}, {"atoms": "Si2–O6", "group": "O(O)", "length_ang": 1.773, "bond_order": 0.53, "charge": -0.57, "hydrogen_bonds_accepted": 1, "angle_from_the_leaving_atom": 75}, {"atoms": "Si2–H11", "group": "H", "length_ang": 1.541, "bond_order": 0.75, "charge": -0.26, "angle_from_the_leaving_atom": 85}], "other_changing_bonds": [{"atoms": "Si4–O6", "length_ang": 2.6, "bond_order": 0.15}, {"atoms": "O5–O6", "length_ang": 1.638, "bond_order": 0.79}, {"atoms": "O5–H18", "length_ang": 1.534, "bond_order": 0.18}, {"atoms": "O9–H18", "length_ang": 1.03, "bond_order": 0.65}]}, "the products' complex"], "barrier_at_25_C_kJ_per_mol": {"ωB97M-V": 112.0, "PBE0-D3(BJ)": 96.1, "r²SCAN-D4": 61.2, "LC-ωPBE-D3(BJ)": 132.6, "CCSD(T)": 111.4, "ωB97M-V in C-PCM": 110.5}}, "net_reaction": {"about": "That bond's reaction with the neutral reagent, between separate molecules in the continuum with no explicit water, each at 1 mol/L but for water, which is pure. The path's own products may differ from these, as by taking up water. Against eight measured equilibria, ωB97M-V's net reactions are 28 kJ/mol (109%) too favourable for the four in which HF replaces a borate's OH, and 6 (47%) off on average for the rest.", "smiles": "OO + O[SiH]([SiH3])[SiH3] >> O + O[SiH]([SiH3])O[SiH3]", "free_energy_at_25_C_kJ_per_mol": {"ωB97M-V": -527.4, "PBE0-D3(BJ)": -500.0, "r²SCAN-D4": -514.3, "LC-ωPBE-D3(BJ)": -516.2, "CCSD(T)": -536.5, "ωB97M-V in C-PCM": -529.4}, "energy_without_thermal_terms_by_ωB97M-V_kJ_per_mol": -545.0}, "other_saddles_or_held_points": {"about": "These are the structures' own B3LYP-D4 energies, with no thermal terms, above the reactants' complex. None is on the paths above.", "list": [{"between": ["the products' complex", "a side reaction's product"], "is_a_saddle": true, "energy_kJ_per_mol": 65.1, "changing_bonds_ang": ["O–Si 1.91", "Si–Si 2.46", "Si–O 2.57", "O–O 1.63"]}, {"between": ["intermediate 1", "a side reaction's product"], "is_a_saddle": true, "energy_kJ_per_mol": 66.0, "changing_bonds_ang": ["O–Si 1.84", "O–H 1.55", "O–H 1.03", "O–H 1.29", "O–H 1.14"]}]}, "starts_in_the_search": 8787, "series": ["Si(SiH₃)–SiH₃, with H or OH on the centre, in which what changes is the number of OH groups on the centre", "SiH(SiH₃)(OH)–SiH₃ with each etchant"], "structures_ang": {"the separate cluster": ["O -0.884 -1.201 -1.616", "Si -0.354 0.138 -0.758", "Si -1.498 0.364 1.288", "Si 1.972 0.069 -0.392", "H -0.777 -2.074 -1.207", "H -0.682 1.289 -1.640", "H -1.045 1.600 1.982", "H -2.969 0.446 1.080", "H -1.213 -0.800 2.169", "H 2.719 -0.046 -1.674", "H 2.406 1.311 0.303", "H 2.326 -1.096 0.463"], "the reactants' complex": ["O 0.293 0.533 1.223", "Si -0.949 -0.473 1.726", "Si -2.985 0.212 0.764", "Si -0.492 -2.709 1.147", "O 0.389 2.322 -1.625", "O -0.438 2.545 -0.466", "O 3.066 1.821 -1.081", "O 2.055 -0.599 -0.415", "O -0.013 -0.250 -2.257", "H 1.008 0.095 0.682", "H -1.059 -0.365 3.208", "H -2.944 0.033 -0.712", "H -3.285 1.638 1.061", "H -4.087 -0.626 1.309", "H -1.528 -3.590 1.752", "H -0.526 -2.887 -0.328", "H 0.844 -3.134 1.644", "H 0.136 1.399 -1.923", "H -0.104 1.879 0.192", "H 3.387 2.322 -0.315", "H 2.142 2.134 -1.226", "H 2.601 0.196 -0.650", "H 2.669 -1.297 -0.141", "H -0.850 -0.619 -1.937", "H 0.672 -0.580 -1.634"], "saddle 1": ["O -0.036 1.779 0.915", "Si 1.182 1.030 -0.067", "Si 3.229 1.092 1.082", "Si 1.875 -0.415 -1.955", "O -0.238 -0.837 1.604", "O 0.494 -0.594 0.192", "O -2.434 1.614 -0.415", "O -3.212 -2.565 0.340", "O -1.854 -0.811 -0.959", "H -0.311 1.177 1.632", "H 1.167 2.212 -1.014", "H 3.328 2.201 2.075", "H 4.363 1.263 0.129", "H 3.475 -0.176 1.826", "H 0.778 -0.805 -2.893", "H 2.627 -1.671 -1.656", "H 2.807 0.435 -2.765", "H 0.478 -1.315 2.058", "H -0.915 -0.823 -0.573", "H -3.168 1.727 0.209", "H -1.611 1.819 0.103", "H -4.132 -2.638 0.037", "H -3.274 -2.354 1.286", "H -2.415 -1.488 -0.433", "H -2.203 0.141 -0.758"], "the products' complex": ["O -0.293 1.515 1.200", "Si 1.233 1.484 0.571", "Si 2.558 -0.131 1.656", "Si 1.272 0.131 -2.320", "O -1.014 -0.721 2.393", "O 1.173 1.154 -1.038", "O -2.277 1.684 -0.739", "O -0.786 -2.312 0.219", "O -2.335 -0.932 -1.543", "H -0.617 0.692 1.678", "H 1.763 2.862 0.691", "H 2.528 0.057 3.131", "H 3.967 -0.020 1.192", "H 2.069 -1.499 1.339", "H 2.485 0.458 -3.107", "H 0.071 0.302 -3.169", "H 1.356 -1.272 -1.844", "H -1.935 -0.739 2.692", "H -2.043 -0.949 -2.467", "H -3.110 1.959 -0.329", "H -1.613 1.700 -0.011", "H -0.967 -1.360 1.632", "H 0.139 -2.263 -0.067", "H -1.299 -1.823 -0.475", "H -2.325 0.024 -1.286"], "saddle 2": ["O -1.385 -1.257 -0.230", "Si -1.176 -0.274 1.172", "Si -1.174 2.084 1.116", "Si -0.457 -1.280 3.171", "O 0.694 -0.166 0.508", "O 1.259 -1.474 0.213", "O 3.311 0.123 -2.672", "O -0.991 -0.116 -2.695", "O 1.081 1.010 -1.594", "H -1.725 0.486 -2.890", "H -2.675 -0.325 1.534", "H 0.144 2.774 1.046", "H -1.981 2.568 -0.042", "H -1.862 2.559 2.351", "H -1.188 -0.655 4.313", "H -0.809 -2.731 3.197", "H 0.999 -1.181 3.471", "H -2.237 -1.720 -0.240", "H 0.514 -1.896 -0.265", "H 4.014 0.791 -2.707", "H 3.685 -0.604 -2.148", "H -1.230 -0.555 -1.840", "H 0.314 0.657 -2.153", "H 1.940 0.681 -2.004", "H 0.934 0.500 -0.611"], "intermediate 1": ["O -0.484 1.860 -0.796", "Si 0.862 0.789 -0.974", "Si 1.917 -0.352 0.803", "Si 1.578 0.193 -3.133", "O -0.489 -0.587 -0.943", "O -1.542 -0.349 -1.923", "O -0.782 -2.227 3.013", "O -2.048 1.645 1.432", "O -1.912 -0.898 1.070", "H -1.470 1.821 0.646", "H 1.878 1.953 -0.848", "H 1.736 0.404 2.078", "H 1.517 -1.761 1.084", "H 3.381 -0.358 0.515", "H 3.071 0.181 -3.159", "H 1.123 -1.132 -3.643", "H 1.159 1.208 -4.146", "H 0.080 -2.578 2.734", "H -1.741 0.597 -1.763", "H -1.259 -0.832 0.229", "H -1.299 -3.008 3.268", "H -1.553 1.979 2.196", "H -0.240 2.789 -0.918", "H -1.462 -1.414 1.816", "H -2.022 0.075 1.359"], "saddle 3": ["O 0.990 -1.397 0.563", "Si 0.666 0.111 1.337", "Si -0.462 -0.062 3.394", "Si 1.029 2.409 0.632", "O -1.873 -0.617 0.047", "O -0.678 0.486 0.243", "O 0.035 -1.345 -3.498", "O -0.261 1.101 -2.433", "O -0.536 -2.340 -1.217", "H 1.796 -1.840 0.869", "H 2.101 0.198 1.893", "H -1.943 0.079 3.315", "H -0.188 -1.367 4.067", "H 0.029 0.999 4.322", "H 2.162 2.417 -0.338", "H 1.528 3.054 1.884", "H -0.030 3.296 0.081", "H -1.246 -1.687 -0.856", "H -0.043 -0.391 -3.219", "H -0.270 -2.002 -2.155", "H 0.960 -1.468 -3.762", "H -1.033 1.612 -2.722", "H -0.433 0.884 -1.486", "H 0.221 -2.089 -0.570", "H -2.522 -0.041 -0.393"]}, "run_times": ["search by a learned potential (OrbMol-v2) plus a model of solvation (25 atoms): 756 s on 32 vCPUs (AMD EPYC).", "convergence of saddles, with the descents to their ends, by B3LYP-D4 in C-PCM water, in PySCF, 5 runs (25 atoms): 551 to 1,118 s each on 8 vCPUs (AMD EPYC, Intel Xeon).", "relaxation of the lowest candidates by B3LYP-D4 in C-PCM water, in PySCF, 3 runs (25 atoms): 293 to 413 s each on 8 vCPUs (AMD EPYC, Intel Xeon).", "vibrations by B3LYP-D4 in C-PCM water, in PySCF, 6 runs (25 atoms): 498 to 715 s each on 16 vCPUs (AMD EPYC, Intel Xeon).", "search by a learned potential (OrbMol-v2) plus a model of solvation, 3 runs (12 to 13 atoms): 17 to 121 s each on 16 vCPUs (AMD EPYC).", "relaxation of the lowest candidates by B3LYP-D4 in C-PCM water, in PySCF, 5 runs (3 to 13 atoms): 17 to 138 s each on 4 vCPUs (AMD EPYC).", "vibrations by B3LYP-D4 in C-PCM water, in PySCF, 5 runs (3 to 13 atoms): 7 to 256 s each on 4 vCPUs (AMD EPYC, Intel Xeon).", "search by a learned potential (OrbMol-v2) plus a model of solvation, 2 runs (3 to 4 atoms): 10 to 60 s each on 4 vCPUs (AMD EPYC).", "def2-TZVPD single points in PySCF, in four functionals in SMD water, and in ωB97M-V also in C-PCM and a vacuum, 11 runs (3 to 25 atoms): 18 to 811 s each on 4 vCPUs (AMD EPYC, Intel Xeon)."]}